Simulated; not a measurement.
{"formula": "C14H18Br2HgN2", "space_group": "P-1", "property": "refractive index and optical absorption", "method": {"name": "r²SCAN+rVV10 by independent particles, moved to HSE06's gap, without excitons, local fields, phonons or spin–orbit coupling", "program": "dft", "known_error": "In our tests on three crystals of molecules or rare-gas atoms the refractive index was 6 to 9% too high, partly because their relaxed cells are denser than the measured ones."}, "notes": ["Local fields, which are strong in a molecule or a molecular ion, would lower the index most along its bonds, and can halve the birefringence. If p, d or f levels of Hg form a band edge, spin–orbit coupling mixes them, which can brighten a weak or forbidden transition, though not one that parity forbids, and can shrink the spread between polarisations.", "The onsets rest on HSE06's gap, which is too narrow in such crystals, and leave out excitons, which lower a real edge and so take back much of that error, or reverse it. In our two tests, that gap lay 0.3 and 0.4 eV above the measured edge of absorption.", "Coordinates of k are in the reciprocal axes of the conventional cell.", "The remaining notes are on the crystal's structure and ground state.", "In a crystal of molecules, the gap in r²SCAN+rVV10 was typically 35 to 45% narrower than by G₀W₀ in our tests."], "caution": "Some of these results are doubtful; see the notes after them.", "values": {"refractive_index_at_long_wavelengths": 1.77, "electronic_permittivity": 3.12, "refractive_index_at_589_nm": 1.81, "refractive_index_at_589_nm_by_polarisation": {"at 31° from c": 1.69, "at 20° from b": 1.75, "at 24° from a": 1.97}, "birefringence_at_long_wavelengths": 0.256, "birefringence_at_589_nm": 0.287, "abbe_number": 26, "onset_of_direct_absorption_at_1_per_μm_eV": 4.61, "onset_above_band_gap_eV": 0.0, "onset_of_direct_absorption_at_10_per_μm_eV": 5.01, "direct_absorption_at_589_nm_per_μm": 0, "efficiency_of_an_ideal_solar_cell_0.5_μm_thick_by_direct_absorption_percent": 0.0}, "structure": {"cell": {"a": 7.914, "b": 8.723, "c": 12.23, "alpha": 77.03, "beta": 86.16, "gamma": 75.74}, "sites": [["N", "2i", 0.039, 0.2925, 0.0653], ["N", "2i", 0.0653, 0.0724, 0.33], ["H", "2i", 0.0091, 0.6443, 0.4595], ["H", "2i", 0.0421, 0.887, 0.1794], ["H", "2i", 0.2005, 0.8448, 0.6527], ["H", "2i", 0.2274, 0.6242, 0.9203], ["H", "2i", 0.2751, 0.9598, 0.835], ["H", "2i", 0.3017, 0.2013, 0.0432], ["H", "2i", 0.3154, 0.151, 0.4668], ["H", "2i", 0.3408, 0.143, 0.7893], ["H", "2i", 0.3287, 0.9735, 0.3175], ["H", "2i", 0.3207, 0.538, 0.4075], ["H", "2i", 0.3214, 0.2312, 0.5855], ["H", "2i", 0.3991, 0.0193, 0.5937], ["H", "2i", 0.3788, 0.6325, 0.1644], ["H", "2i", 0.36, 0.8415, 0.1116], ["H", "2i", 0.4019, 0.6379, 0.4949], ["H", "2i", 0.4173, 0.0124, 0.9177], ["H", "2i", 0.4362, 0.701, 0.0236], ["H", "2i", 0.4523, 0.674, 0.3498], ["Hg", "2i", 0.0955, 0.3468, 0.242], ["C", "2i", 0.0251, 0.7655, 0.4234], ["C", "2i", 0.019, 0.8339, 0.1113], ["C", "2i", 0.0927, 0.9517, 0.639], ["C", "2i", 0.1206, 0.1044, 0.5919], ["C", "2i", 0.1236, 0.6886, 0.9678], ["C", "2i", 0.1511, 0.1473, 0.9216], ["C", "2i", 0.1728, 0.2132, 0.0117], ["C", "2i", 0.1603, 0.7505, 0.0568], ["C", "2i", 0.1909, 0.7889, 0.3926], ["C", "2i", 0.2035, 0.9466, 0.3449], ["C", "2i", 0.3044, 0.0603, 0.8632], ["C", "2i", 0.2994, 0.1269, 0.5581], ["C", "2i", 0.3499, 0.6525, 0.4116], ["C", "2i", 0.344, 0.7307, 0.0906], ["Br", "2i", 0.1975, 0.4968, 0.7058], ["Br", "2i", 0.4233, 0.2941, 0.2379]], "relaxed_in": "r²SCAN+rVV10", "starting_structure": "a measured one from the Crystallography Open Database"}, "ground_state": {"method": "r²SCAN+rVV10", "program": "dft", "energy_above_hull_meV_per_atom": 159, "magnetic_order": "none"}, "notes_on_the_results": {"notes": ["Every transition is moved up by 0.94 eV, which makes the least direct gap 4.61 eV, as in HSE06. That is also its band gap.", "The transition across r²SCAN+rVV10's least direct gap, at the zone-boundary point k = (0, 0.5, 0.5), is weak: its Kane energy 2|p|²/m is 0.54 eV, as a mean over polarisations. That is summed over the 2 transitions within about 0.03 eV of the lowest. The first transition at that point whose mean Kane energy is 1 eV or more lies 0.93 eV higher.", "Some polarisation reaches 1 per μm at 4.61 eV, and at 4.90 eV all of them do, a spread of 0.29 eV. The first polarisation lies at 29° from a and the last at 36° from c, 90° apart.", "Up to 12 eV, the mean ε₂, smoothed by 0.1 eV, has peaks of 3.2 at 5.5 eV, 5.8 at 6.3 eV and 2.3 at 8.5 eV.", "Spin–orbit coupling, which is left out, narrows the least direct gap by 0.05 eV, and may move the onsets by as much.", "The remaining notes are on the crystal's structure and ground state.", "Its volume ends 9% smaller than in the measured structure from which it began. The calculation leaves out thermal and zero-point expansion."]}, "run_times": {"this_property": ["HSE06 single point with band energies (74 atoms, 8 k-points, bands at 4 k-points): 31 s on 32 vCPUs (Intel Xeon).", "r²SCAN+rVV10 single point with independent-particle optics (74 atoms, 24 k-points, 12-point k-mesh for the optics, 305 bands, k·p interpolation between the k-points): 31 s on 16 vCPUs (AMD EPYC).", "r²SCAN+rVV10 single point with independent-particle optics (74 atoms, 24 k-points, 1 k-point for the optics, 115 empty bands): 77 s on 16 vCPUs (Intel Xeon).", "Together these used 45 vCPU-minutes."]}}